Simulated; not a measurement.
{"formula": "Mo2CuGa5", "space_group": "P-4m2", "property": "orbital make-up of the electronic states", "method": {"name": "r²SCAN, with Löwdin's projections of the states", "program": "our DFT code", "known_error": "In our tests on 61 crystals, our DFT code and VASP agreed within 0.05 eV on a centre and 1 point on a share nine times in ten, but another choice of orbitals often changes a share by 10 to 60% of itself, and typically moves a centre by 0.1 eV, or by 0.3 for an early metal's d and 0.7 for a metal's p."}, "notes": ["Our DFT code projects the states on free atoms' orbitals, made orthogonal by Löwdin's method, and our own script averages over energy, so counts and shares are approximate.", "A shell's centre is the mean energy of the middle 80% of its filled states, over all its element's atoms, and its marks are the means around their 10% and 90% points. Its count includes its share of the bonds, so a formally empty shell has one too.", "Energies are from the Fermi level, and states are counted down to −12 eV, or −17 for Mo 4d, Ga 4s and Ga 4p. A shell may have gaps between its marks, so its centre is a mean and needn't be a level. Weight in a distant band can pull a mark far out, and the centre too.", "Densities of states are of both spins, and are converged to about 5%, except beside narrow peaks and in dips. Those at the Fermi level are averaged over about 0.1 eV, so beside a steep edge they take in its tail.", "The rest of the states lies in shells that aren't named, such as most elements' outer s, or in no orbital, as between the atoms. Most metals' empty p shells aren't projected on, so their neighbours' counts and shares take in part of that weight."], "caution": "The crystal's structure or ground state is in some doubt; see the notes after the results.", "values": {"filled_shells": {"Mo 4d": {"electrons_per_atom": 5.6, "centre_eV": -2.23, "lower_mark_eV": -5.7, "upper_mark_eV": -0.5}, "Cu 3d": {"electrons_per_atom": 9.7, "centre_eV": -3.33, "lower_mark_eV": -4.3, "upper_mark_eV": -2.0}, "Ga 4s": {"electrons_per_atom": 1.0, "centre_eV": -7.03, "lower_mark_eV": -10.4, "upper_mark_eV": -2.8}, "Ga 4p": {"electrons_per_atom": 2.1, "centre_eV": -4.1, "lower_mark_eV": -8.9, "upper_mark_eV": -1.3}}, "states_at_the_fermi_level_per_eV_per_atom": 0.12, "mean_states_per_eV_per_atom_in_ranges_from_the_fermi_level": {"−1.5 to 0 eV": 0.52, "−0.3 to 0 eV": 0.33, "0 to 0.3 eV": 0.052, "0 to 1.5 eV": 0.37}, "shares_at_the_fermi_level_percent": {"Mo 4d": 85, "Ga 4p": 8, "Cu 3d": 4, "Ga 4s": 1, "the rest": 2}, "states_at_the_fermi_level_per_eV_per_atom_of_its_element": {"Mo 4d": 0.41, "Cu 3d": 0.039, "Ga 4s": 0.001, "Ga 4p": 0.016}}, "structure": {"cell": {"a": 3.659, "c": 8.648}, "sites": [["Mo", "2g", 0, 0.5, 0.2618], ["Cu", "1a", 0, 0, 0], ["Ga", "1b", 0.5, 0.5, 0], ["Ga", "1c", 0.5, 0.5, 0.5], ["Ga", "1d", 0, 0, 0.5], ["Ga", "2g", 0, 0.5, 0.7808]], "relaxed_in": "r²SCAN", "starting_structure": "a calculated one from the Open Quantum Materials Database"}, "ground_state": {"method": "r²SCAN", "program": "our DFT code", "energy_above_hull_meV_per_atom": 4, "magnetic_order": "none"}, "notes_on_the_results": {"notes": ["Within 1.5 eV of the Fermi level the density of states, per eV and atom and averaged over about 0.1 eV, is highest (1.08) at +1.20 eV. It stays above half of that from +1.02 to +1.43 eV. Within 1.5 eV of the Fermi level it is lowest (0.053) at +0.15 eV.", "The remaining notes are on the crystal's structure and ground state.", "The ground state's bands, in r²SCAN, touch or overlap only slightly, and that functional can close a real gap."]}, "run_times": {"this_property": ["Our DFT code, r²SCAN single point with density of states (8 atoms, 400 k-points, 2,592-point k-mesh for the density of states): 23 s on 16 vCPUs (AMD EPYC)."]}}